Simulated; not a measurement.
{"formula": "KFeHBP2O9", "space_group": "P-1", "property": "effective masses", "method": {"name": "r²SCAN+U without spin–orbit coupling or phonons, as the bare bands' conductivity masses, averaged over each edge's carriers at 300 K", "program": "The DFT code and BoltzTraP2 26.3.1"}, "notes": ["A carrier's mass is the harmonic mean over directions.", "The distance to the next band is the least at one k-point, among the states within 0.1 eV of the edge.", "The moments are held in their order, which a real crystal may have lost at 300 K. Another order, even of nearly the same energy, can halve or double a heavy mass.", "Values are capped at 50 mₑ. A heavier mass is only rough, and the interpolation's noise can make it far too light.", "These masses can depend strongly on the U, and with the same U two codes differed by a quarter in one of our tests. Real carriers in such a crystal may hop as small polarons, which are left out.", "The remaining notes are on the crystal's structure and ground state.", "In our tests on oxides, the gap in r²SCAN with a U missed measured ones by 0.5 eV on average, and was about as often too wide as too narrow.", "r²SCAN+U can choose the wrong magnetic order, or give one to a crystal that really has none."], "caution": "Some of these results are doubtful; see the notes after them.", "structure": {"cell": {"a": 5.168, "b": 8.07, "c": 8.355, "alpha": 87.28, "beta": 80.22, "gamma": 86.6}, "sites": [["K", "2i", 0.2231, 0.3248, 0.1121], ["Fe", "2i", 0.2329, 0.8037, 0.1904], ["H", "2i", 0.035, 0.8411, 0.4947], ["B", "2i", 0.3788, 0.7361, 0.5534], ["P", "2i", 0.2811, 0.9389, 0.8134], ["P", "2i", 0.2998, 0.4207, 0.6982], ["O", "2i", -0.0082, 0.0055, 0.2241], ["O", "2i", 0.05, 0.3578, 0.798], ["O", "2i", 0.2109, 0.811, 0.4412], ["O", "2i", 0.2298, 0.6047, 0.6519], ["O", "2i", 0.2511, 0.8043, 0.9511], ["O", "2i", 0.3711, 0.325, 0.5381], ["O", "2i", 0.4484, 0.8566, 0.6615], ["O", "2i", 0.4332, 0.0826, 0.8515], ["O", "2i", 0.4715, 0.5907, 0.2077]], "relaxed_in": "r²SCAN+U (U = 2.5 eV on Fe)", "starting_structure": "a calculated one from the Materials Project"}, "values": {"electron_mass_mₑ": "over 50", "electron_masses_by_direction_mₑ": {"at 12° from [1−1−1]": "over 50", "at 19° from [11−1]": "over 50", "at 24° from a": "over 50"}, "electron_density_of_states_mass_mₑ": 35, "effective_density_of_conduction_states_at_300_K_per_cm3": 5.2e+21, "distance_to_the_next_conduction_band_of_its_spin_eV": 0.0, "hole_mass_mₑ": 12, "hole_masses_by_direction_mₑ": {"at 3° from a": 5.7, "at 12° from the normal to the ac plane": 18, "at 14° from the normal to the ab plane": 39}, "hole_density_of_states_mass_mₑ": 10, "effective_density_of_valence_states_at_300_K_per_cm3": 8.2e+20, "distance_to_the_next_valence_band_of_its_spin_eV": 0.01}, "ground_state": {"method": "r²SCAN+U", "program": "dft", "energy_above_hull_meV_per_atom": 0, "magnetic_order": "antiferromagnetic"}, "notes_on_the_results": {"notes": ["Electrons: 190 mₑ at 12° from [1−1−1], 990 at 19° from [11−1] and 4600 at 24° from a, with a harmonic mean of 470. Their density-of-states mass, with all bands and valleys, is 35.1 mₑ. At the edge's own wavevector, the next band of its spin lies 0.02 eV higher. Among the states within 0.1 eV of the edge, that vertical distance falls to zero.", "The magnetic cell is twice as large as the crystal's primitive cell. That folds the bands, so the next band can be the same one, brought from another wavevector."], "on_the_method": {"known_error": "We have no test on magnets or on bands as narrow as its electrons' and holes', whose masses depend strongly on the functional and the U, and whose real carriers often hop as small polarons."}}, "run_times": {"this_property": ["r²SCAN+U single point with band energies, 9 runs (60 atoms, 64 k-points, spin-polarised): from 78 s (bands at 1 k-point) to 6.0 min (bands at 147 k-points) on 16 vCPUs (AMD EPYC), summing to 33 min.", "BoltzTraP2, band interpolation and Boltzmann transport (60 atoms, 36 bands, 344 irreducible k-points): 12 s on 4 vCPUs (Intel Xeon).", "Together these used 8.7 vCPU-hours."]}}